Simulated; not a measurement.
{"formula": "NaAgPuCl6", "space_group": "P-31c", "property": "magnetic ground state among collinear orders", "method": {"name": "r²SCAN+rVV10", "program": "dft", "known_error": "On compounds of Ce, Yb and the actinides in our tests, it told rightly whether a magnet has a net moment or is an antiferromagnet in 29 of 41, and gave moments to 30 of 43 that have no magnetic order."}, "notes": ["The moments are spins alone, and a site's is that within a sphere whose radius is about 0.4 of its atom's shortest bond.", "The values with spin–orbit coupling rest on a further run, with no atom moved and the spins started along c. All the others leave it out. A small change in an actinide's spin doesn't show that the coupling matters little.", "A partly filled 5f shell has several states in r²SCAN, and a calculation can end in one that is up to 0.1 eV per atom above the lowest, with another gap and another ranking of the magnetic orders.", "The moments on plutonium are the spins alone, without the orbital moment, which opposes the spin and is usually as large or larger. The real moments on plutonium, and their order, may be quite different, or they may vanish.", "r²SCAN puts the filled 5f levels of plutonium too high and the empty ones too low, so the real gap may be much wider than r²SCAN's, as it was by 1.5 to 2 eV in our tests of three dioxides."], "caution": "Some of these results are doubtful; see the notes after them.", "structure": {"cell": {"a": 6.772, "c": 11.725}, "sites": [["Na", "2c", "1/3", "2/3", 0.25], ["Ag", "2b", 0, 0, 0], ["Pu", "2d", "2/3", "1/3", 0.25], ["Cl", "12i", 0.016, 0.3465, 0.625]], "relaxed_in": "r²SCAN+rVV10", "starting_structure": "a calculated one from the Alexandria database"}, "values": {"magnetic_order": "ferromagnetic", "kind_of_order_is_decided_in_this_method": false, "net_moment_μB_per_formula_unit": 4.0, "magnetisation_T": 0.2, "site_moments_μB": {"Ag": -0.04, "Pu": 3.91}, "with_spin_orbit": {"sizes_of_spin_moments_μB": {"Pu": 3.7}, "net_spin_moment_μB_per_formula_unit": 3.84}, "without_it_on_the_same_k_points": {"sizes_of_spin_moments_μB": {"Pu": 3.91}, "net_spin_moment_μB_per_formula_unit": 4.0}, "list_of_orders_from_another_structure_or_filling": [{"order": "spins opposed in 2/3 of the Pu–Pu pairs at 6.86 Å and 2/3 at 6.95 Å", "energy_meV_per_magnetic_atom": -114}, {"order": "spins opposed in 2/3 of the Pu–Pu pairs at 6.86 Å and half at 6.95 Å", "energy_meV_per_magnetic_atom": -114}, {"order": "spins opposed in 2/3 of the Pu–Pu pairs at 6.86 Å and 1/3 at 6.95 Å", "energy_meV_per_magnetic_atom": -111}, {"order": "spins opposed in none of the Pu–Pu pairs at 6.86 Å and all at 6.95 Å", "energy_meV_per_magnetic_atom": -0.6}, {"order": "parallel spins", "energy_meV_per_magnetic_atom": 0}]}, "ground_state": {"method": "r²SCAN+rVV10", "program": "dft", "energy_above_hull_meV_per_atom": 8}, "notes_on_the_results": {"notes": ["By their coarse meshes of k-points, the list's energies can be several meV off.", "The magnetic order is undecided, since the lowest states are too close to rank with confidence. One of them has opposed spins and no net moment, and the values are for another.", "This is the lowest state found from six collinear starts. The list's distances and energies, per Pu, are from rougher runs with fewer k-points, on the structure to which parallel spins first relaxed. With the two compared states relaxed and with the full k-points, the best other state (spins opposed in none of the pairs at 6.86 Å and all at 6.95 Å) lies 0.4 meV per Pu higher. The gap depends on the order: in r²SCAN+rVV10 and on the same k-points, another state, with opposed spins and no net moment, has a gap that is 0.09 eV wider. The list leaves out further states, from −0.3 up.", "Parallel spins gain 151 meV per Pu by a distortion that changes the crystal's symmetry, to which an opposed order led, and the comparison allows for that. Much of that gain may come from another filling of the f orbitals, and not from the atoms' moves.", "A distortion to a lower symmetry strains the crystal by up to 1.1% and shifts atoms by up to 0.03 Å, which is averaged out in the structure that is given.", "The list is from before parallel spins gained 151 meV per Pu, so its differences hold much of that gain, and aren't couplings of the spins."]}}